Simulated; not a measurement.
{"formula": "LiTl3O2", "space_group": "C2/m", "property": "effective masses", "method": {"name": "r²SCAN+rVV10 without spin–orbit coupling or phonons, as the bare bands' conductivity masses, averaged over each edge's carriers at 300 K", "program": "The DFT code and BoltzTraP2 26.3.1", "known_error": "In our tests against HSE06 with spin–orbit coupling, r²SCAN's mean masses were 8% off for the electrons of 12 semiconductors and 13% off for the holes of nine, which were mostly too light."}, "notes": ["A carrier's mass is the harmonic mean over directions.", "The distance to the next band is the least at one k-point, among the states within 0.1 eV of the edge.", "Spin–orbit coupling on its heavy atoms can change the masses markedly.", "Coordinates of k are in the reciprocal axes of the conventional cell."], "caution": "The crystal's structure or ground state is in some doubt; see the notes after the results.", "values": {"electron_mass_mₑ": 0.4, "electron_masses_by_direction_mₑ": {"along b": 0.19, "at 3° from c": 0.6, "at 3° from the normal to the bc plane": 1.5}, "electron_density_of_states_mass_mₑ": 1.1, "effective_density_of_conduction_states_at_300_K_per_cm3": 2.8e+19, "conduction_bottom_at": "near k = (0.02, 0.45, 0.49)", "distance_to_the_next_conduction_band_eV": 0.76, "hole_mass_mₑ": 1.3, "hole_masses_by_direction_mₑ": {"at 16° from a": 0.84, "at 16° from the normal to the ab plane": 1.7, "along b": 1.9}, "hole_density_of_states_mass_mₑ": 2.4, "effective_density_of_valence_states_at_300_K_per_cm3": 9.4e+19, "valence_top_at": "near k = (0, 0.37, 0)", "distance_to_the_next_valence_band_eV": 0.28}, "structure": {"cell": {"a": 16.667, "b": 3.331, "c": 8.884, "beta": 109.25}, "sites": [["Li", "4i", 0.0426, 0, 0.1295], ["Tl", "4i", 0.1525, 0, 0.466], ["Tl", "4i", 0.3132, 0, 0.8913], ["Tl", "4i", 0.4367, 0, 0.2651], ["O", "4i", 0.0823, 0, 0.9456], ["O", "4i", 0.4166, 0, 0.7393]], "relaxed_in": "r²SCAN+rVV10", "starting_structure": "a calculated one from the Alexandria database"}, "ground_state": {"method": "r²SCAN+rVV10", "program": "dft", "energy_above_hull_meV_per_atom": 22, "magnetic_order": "none"}, "notes_on_the_results": {"notes": ["The remaining notes are on the crystal's structure and ground state.", "At its size, the gap in r²SCAN+rVV10 is typically 20 to 40% too narrow, by our tests, and can be under half the real one."]}, "run_times": {"this_property": ["r²SCAN+rVV10 single point with band energies, 5 runs (12 atoms, 60 k-points): from 6 s (bands at 91 k-points) to 21 s (bands at 320 k-points) on 16 vCPUs (AMD EPYC), summing to 53 s.", "r²SCAN+rVV10 single point with band energies (12 atoms, 60 k-points, bands at 2 k-points): 8 s on 4 vCPUs (Intel Xeon).", "BoltzTraP2, band interpolation and Boltzmann transport (12 atoms, 4 bands, 604 irreducible k-points): 11 s on 4 vCPUs (AMD EPYC).", "Together these used 15 vCPU-minutes."]}}